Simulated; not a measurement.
{"formula": "BaSrCl2F2", "space_group": "P4mm", "property": "refractive index and optical absorption", "method": {"name": "r²SCAN by independent particles, moved to HSE06's gap, without excitons, local fields, phonons or spin–orbit coupling", "program": "dft", "known_error": "In our tests on 54 crystals with direct gaps over 1.2 eV, it missed the refractive index measured below the gap by 3% on average, while Abbe numbers were about a quarter too high, and absorption near the edge was often only half the measured."}, "notes": ["The onsets rest on HSE06's gap, which is too narrow in such halides, and leave out excitons, which lower a real edge and so take back part of that error. In our tests on five, that gap lay from 1.5 eV under the measured edge of absorption to 0.3 above it.", "The remaining notes are on the crystal's structure and ground state.", "The gap of a halide in r²SCAN is typically 25 to 35% too narrow, by our tests."], "structure": {"cell": {"a": 4.266, "c": 7.128}, "sites": [["Ba", "1a", 0, 0, 0], ["Sr", "1b", 0.5, 0.5, 0.4043], ["Cl", "1a", 0, 0, 0.5506], ["Cl", "1b", 0.5, 0.5, 0.8419], ["F", "2c", 0.5, 0, 0.2163]], "relaxed_in": "r²SCAN", "starting_structure": "a calculated one from the Open Quantum Materials Database"}, "values": {"refractive_index_at_long_wavelengths": 1.68, "electronic_permittivity": 2.81, "refractive_index_at_589_nm": 1.69, "refractive_index_at_589_nm_by_polarisation": {"across c": 1.7, "along c": 1.69}, "birefringence_at_long_wavelengths": 0.012, "birefringence_at_589_nm": 0.013, "abbe_number": 59, "onset_of_direct_absorption_at_1_per_μm_eV": 7.67, "onset_above_band_gap_eV": 0.79, "onset_of_direct_absorption_at_10_per_μm_eV": 8.11, "direct_absorption_at_589_nm_per_μm": 0, "efficiency_of_an_ideal_solar_cell_0.5_μm_thick_by_direct_absorption_percent": 0.0}, "ground_state": {"method": "r²SCAN", "program": "dft", "energy_above_hull_meV_per_atom": 14, "magnetic_order": "none"}, "notes_on_the_results": {"notes": ["Every transition is moved up by 0.89 eV, which makes the least direct gap 6.88 eV, as in HSE06. That is also its band gap.", "The transition across r²SCAN's least direct gap, at Γ, is forbidden or nearly so: its Kane energy 2|p|²/m is under 0.01 eV. The first transition at that point whose mean Kane energy is 1 eV or more lies 0.78 eV higher.", "Direct absorption that is under 1 per μm, but can still matter in a thick piece, begins at the least direct gap of 6.88 eV.", "The polarisations' onsets lie close together: their spread, from where one reaches 1 per μm to where all do, is 0.04 eV.", "Up to 14 eV, the mean ε₂, smoothed by 0.1 eV, has peaks of 5.9 at 9.3 eV, 5.2 at 10.4 eV and 2.6 at 12.9 eV."]}, "run_times": {"this_property": ["HSE06 single point with band energies (6 atoms, 75 k-points, bands at 5 k-points): 30 s on 16 vCPUs (Intel Xeon).", "r²SCAN single point with independent-particle optics (6 atoms, 128 k-points, 62 bands, k·p interpolation between the k-points): 67 s on 4 vCPUs (Intel Xeon).", "r²SCAN single point with independent-particle optics (6 atoms, 128 k-points, 1 k-point for the optics, 27 empty bands): 14 s on 4 vCPUs (Intel Xeon).", "Together these used 13 vCPU-minutes."]}}